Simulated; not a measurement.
{"title": "A matched pair for the selective deposition of HfO₂: HfCl₄, with aniline as the inhibitor, on NiSi(010) and on SiO₂", "precursor": "HfCl₄ [hafnium tetrachloride]", "inhibitor": "aniline", "series": ["Selective deposition: HfCl₄ [hafnium tetrachloride], after aniline, on two surfaces. The first is each member in turn, and the second is amorphous SiO₂ with 4.1 OH per nm²"], "method": "Plane-wave PAW DFT, on periodic slabs. Learned potentials quenched any glass and proposed the poses and paths, and r²SCAN+rVV10 refined the lowest, so it gives the structures, bond lengths and charges. The other functionals' energies are single points on those structures, with hybrids only where the slab has a gap. A lower pose or path may exist, and only a few sorts of first reaction were searched. On a layer those were up to three sorts at what is left of the surface, and one attack on the inhibitor.", "known_errors": "Such calculations failed our test of whether they predict a measured selectivity. A kinetic rule, which we fixed beforehand, turned their energies into a call of growth on one surface, on the other, or with no selectivity. It was right for 22 of 50 published cases (44%), where always saying “no selectivity” is right for 25. Of the 25 selective cases it got 6 and had 3 backwards, and it called 9 of the other 25 selective. Where all the functionals agreed it was right for 19 of 38. On 24 further cases it got 11, as does that same guess. This tests the slabs, the energies and that rule together, and says nothing of any one energy's accuracy. The simpler comparisons of rates that are given here weren't tested themselves, and neither they nor the methods' agreement should be read as a forecast of whether or where a film grows. Each surface is one small, ideal patch, which is taken to stay as it is. A rate is that of the most reactive site that was found, however scarce, so a face with few such sites can seem as reactive as one with many. Steps, grain boundaries, dirt, later reactions, the precursor's decomposition in the gas and the growth of nuclei are left out, so a ratio of first steps' rates isn't a film's selectivity. This method's transition states missed our check against measurements: r²SCAN+rVV10 put 18 of 19, mostly of small molecules on silicon and metals, lower against the gas than experiments do, and was off by 0.38 eV on average (76% of their mean size, or 3.7 decades in a rate at 250 °C), and rev-vdW-DF2 by 0.30 eV (59%). A second check judged r²SCAN+rVV10's mean errors by pass marks that we fixed beforehand. Its measurements are mostly of small molecules, and its desorptions mostly of weakly bound ones, near 200 K. The 55 free-energy barriers to desorption from metals were 22% off, mostly too high, which passes, but is no better than guessing one value for all (rev-vdW-DF2 was 30% off, mostly too low, and misses). Without Au and Ag r²SCAN+rVV10's error is 32%, which would miss. The 31 on bare oxides and graphite were 18% off, which passes (rev-vdW-DF2 was 29% off, and misses). The 20 prefactors of desorption were 1.5 decades off, mostly too high, which only just passes, but is no better than guessing one value for all. The 16 free-energy barriers to a first reaction on metals were 26% off, mostly too low, which misses (rev-vdW-DF2 was 26% off, mostly too low, and misses). The 14 free-energy barriers to a layer's decomposition on metals were 51% off, mostly too high, which misses, and is no better than guessing one value for all (rev-vdW-DF2 was 50% off, and misses). The worst was four times too high, in a perfect layer that left its fragments no free site, and 3 more layers gave no value. The 10 chances that a precursor reacts at a collision were 4.2 decades off, too high in 8, which misses, and is no better than guessing one value for all (rev-vdW-DF2 was 4.0 decades off, too high in 8, and misses). About half of those references are our estimates from the dose that saturates a face, whereas the calculation is for its best site. The 12 chances that H₂ or CH₄ reacts at a collision with a metal were 1.6 decades off, too high in 12, which passes (rev-vdW-DF2 was 1.0 decades off, too high in 10, and passes). The 43 full layers' densities were 27% off, which misses. On metals the outcome was right for 42 of 43 molecules that react on heating, and 18 of 27 that leave whole, which misses. Another 5 of its slowest cases hadn't ended. No rate was checked for a precursor of Mo, Ru or Hf, on a native oxide, or for any precursor on a layer. The NiSi(010) slab isn't in its lowest form. The values here count from the slab as it was prepared, unless they say otherwise. We didn't test whether a state has taken a lower form. The SiO₂ slab isn't in its lowest form. The values here count from the slab as it was prepared, unless they say otherwise.", "definitions": "Energies are electronic ones, in eV, with no zero-point term. A binding energy, a top and a reaction energy count from the surface and the molecule apart, and are negative where they lie lower. A reaction's top is its highest saddle, or what stands in for one, and its products may lie higher still. Its barrier is that top above the whole molecule's bound state, as it's given. No barrier was searched between that state and the gas or a path's start, so the desorption barrier is taken as the binding's size. A reaction's values are those of the site where its path was followed, and its product may lie lower at another. A table of the fastest reaction's rates takes each method's own fastest at each temperature. But on a layer each reaction's way in from the gas was followed too, and gives the top where it's the harder step. A star marks what is bound to the surface, and ·H a molecule or ligand that has taken up a hydrogen.", "rates": {"about": "Rates are by transition-state theory, from each named method's energies on r²SCAN+rVV10's structures, with a value for each temperature. The spread is the range of the methods' logarithms. rev-vdW-DF2 and optB88-vdW are close kin, so their agreement shows little. Gases are ideal, with their translation, rigid rotation, symmetry number and spin. Calculated vibrations are r²SCAN+rVV10's harmonic ones, of the whole molecule and of the surface's light atoms that it engages. A small imaginary one counts as real, and any under 50 cm⁻¹ is raised to that. Vibrations from the clean face are r²SCAN+rVV10's harmonic ones for the same sort of state without the inhibitor, so they leave out any entropy that crowding takes. Estimated vibrations come from a rule of ours, which turns a gas's rigid motions into soft vibrations and is fitted to calculated ones, so their prefactors are only typical ones. On 919 calculated states, most of them outside that fit, it misses the free energy's thermal part by 12% on average (about 13-fold in a rate at 280 °C), and by far more with bulky ligands, so it's shifted to match a like calculated state where there is one. Every site is taken to cover 0.2 nm², to match the calculated one, to ignore its neighbours and to trap each molecule that strikes it while it's empty. Desorption follows from that by detailed balance. “At once” marks a constant over kT/h, about 10¹³ s⁻¹, where this theory fails and no spread is given. A reaction's rate is how fast an unreacted site is converted for good, if that were its only reaction. A product can fall back until its by-product leaves, or until a further step uses it up, which is assumed to take a second. Only the time that a site spends unreacted is counted, so a rate can exceed that step's. An H atom that splits off an arriving molecule on a metal is assumed not to return. The rate includes the wait for a molecule, so it can't exceed the collisions, and methods that all reach that limit may still differ on the barrier. Tunnelling, other conformers and a weakly bound molecule's free gliding are left out, so the spread isn't the whole error. These are single steps on an ideal face, and not rates of growth.", "celsius": [150, 250, 350], "pressures_Pa": {"precursor": 10, "inhibitor": 100}}, "surfaces": {"NiSi(010)": {"is": "bare NiSi(010), in the setting Pnma, whose b is the shortest axis", "note": "This five-layer slab takes a (1×2) distortion of up to 0.5 Å, which is calculated and not a measured one, and an adsorbate can change it.", "work_function_eV": {"r²SCAN+rVV10": 4.78}}, "SiO₂": {"is": "amorphous SiO₂ with 4.1 OH per nm²", "note": "This is one patch of 1.5 nm² of one glass, whose sites differ from each other and from other patches'. It has strained small rings, and hollows about 5 Å deep.", "slab's_band_edges_from_the_vacuum_eV": {"r²SCAN+rVV10": {"highest_filled": -8.15, "lowest_empty": -1.93}, "HSE06-D3(BJ)": {"highest_filled": -9.09, "lowest_empty": -1.75}}}}, "precursor_on_the_clean_surfaces": {"NiSi(010)": {"cell": "1.13 nm², 80 atoms before the gas, 3×3 k-points and 510 eV", "doubts": ["Some of these results are doubtful; see the notes after them."], "whole_molecule": {"held_by": "1 bond between its Cl and the face's Si, 1 bond between its Hf and the face's Si and 3 bonds between its Cl and the face's Ni", "shortest_distances_Å": {"its Cl to the face's Si": 2.19, "its Hf to the face's Si": 2.78, "its Cl to the face's Ni": 2.28}, "its_most_stretched_bond": "Hf–Cl, by 15%", "bader_charge_of_the_bound_molecule_e": -0.44, "binding_energy_eV": {"r²SCAN+rVV10": -2.23, "rev-vdW-DF2": -1.68, "optB88-vdW": -1.62, "spread": "0.61 eV (27%)"}, "vibrations": "calculated", "desorption": {"log10_prefactor_per_second_at_250_C": 18.1, "log10_rate_constant_per_second": {"r²SCAN+rVV10": [-7.1, -2.3, 1.0], "rev-vdW-DF2": [-0.7, 2.9, 5.4], "optB88-vdW": [0.1, 3.5, 5.9], "spread": [7.2, 5.8, 4.9]}}}, "fastest_reaction_by_r²SCAN+rVV10_at_250_C": {"equation": "HfCl₄ → HfCl₃* + Cl*, with further changes of bonds", "doubts": ["Some of these results are doubtful; see the notes after them."], "sort": "scission of its Hf–Cl bond", "lengths_at_its_top_Å": {"Hf–Cl, parting": 3.56}, "bader_charge_of_the_gas's_atoms_at_its_end_e": -0.5, "reaction_energy_eV": {"r²SCAN+rVV10": -1.74, "rev-vdW-DF2": -1.31, "optB88-vdW": -1.27, "spread": "0.47 eV (27%)"}, "vibrations": "calculated", "log10_prefactor_per_second_at_250_C": 13.2, "notes_on_the_results": {"doubts": ["By r²SCAN+rVV10 at 250 °C its product mostly falls back, so its rate rests on the assumed further step, and would be higher if that is quicker, as when its parts move apart on the metal or one of them desorbs.", "Its product is only a shoulder just past the saddle, and no settled form of it was found.", "Bonds other than its own changed too, and the energies include that."]}}, "notes_on_the_results": {"doubts": ["The face has rearranged under the bound molecule, in that 2 of its Ni–Si and 1 of its Si–Si bonds parted. The binding includes that, and no barrier to it was searched for."]}}, "SiO₂": {"cell": "1.45 nm², 101 atoms before the gas, 1×1 k-points and 540 eV", "whole_molecule": {"held_by": "2 bonds between its Hf and the face's O and 2 hydrogen bonds between its Cl and the face's H", "shortest_distances_Å": {"its Hf to the face's O": 2.32, "its Cl to the face's H": 2.36}, "its_most_stretched_bond": "Hf–Cl, by 6%", "bader_charge_of_the_bound_molecule_e": -0.04, "binding_energy_eV": {"r²SCAN+rVV10": -1.32, "rev-vdW-DF2": -1.03, "optB88-vdW": -1.28, "HSE06-D3(BJ)": -1.36, "ωB97M-V": -1.44, "spread": "0.41 eV (31%)"}, "vibrations": "calculated", "desorption": {"log10_prefactor_per_second_at_250_C": 17.4, "log10_rate_constant_per_second": {"r²SCAN+rVV10": [3.0, 5.7, 7.6], "rev-vdW-DF2": [6.4, 8.5, 9.9], "optB88-vdW": [3.5, 6.2, 8.0], "HSE06-D3(BJ)": [2.5, 5.4, 7.3], "ωB97M-V": [1.6, 4.6, 6.7], "spread": [4.8, 3.9, 3.2]}}}, "fastest_reaction_by_r²SCAN+rVV10_at_250_C": {"equation": "O–H* + HfCl₄ → O–HfCl₃* + HCl", "sort": "exchange of its Cl with the face's O–H", "lengths_at_its_top_Å": {"O–H, parting": 1.39, "H–Cl, forming": 1.43, "Hf–O, forming": 2.1}, "reaction_energy_with_the_by_product_in_the_gas_eV": {"r²SCAN+rVV10": -0.56, "rev-vdW-DF2": -0.43, "optB88-vdW": -0.59, "HSE06-D3(BJ)": -0.66, "ωB97M-V": -0.67, "spread": "0.24 eV (43%)"}, "desorption_barrier_of_the_by_product_eV": {"r²SCAN+rVV10": 0.5, "rev-vdW-DF2": 0.4, "optB88-vdW": 0.49, "HSE06-D3(BJ)": 0.43, "ωB97M-V": 0.49, "spread": "0.10 eV (20%)"}, "vibrations": "calculated", "log10_prefactor_per_second_at_250_C": 12.5}}}, "inhibitor_on_the_clean_surfaces": {"NiSi(010)": {"cell": "1.13 nm², 80 atoms before the gas, 3×3 k-points and 510 eV", "whole_molecule": {"held_by": "3 bonds between its C and the face's Si and 2 bonds between its C and the face's Ni", "shortest_distances_Å": {"its C to the face's Si": 2.01, "its C to the face's Ni": 2.11}, "its_most_stretched_bond": "C–C, by 11%", "bader_charge_of_the_bound_molecule_e": -1.31, "binding_energy_eV": {"r²SCAN+rVV10": -2.29, "rev-vdW-DF2": -1.93, "optB88-vdW": -1.82, "spread": "0.47 eV (21%)"}, "vibrations": "calculated", "desorption": {"log10_prefactor_per_second_at_250_C": 20.1, "log10_rate_constant_per_second": {"r²SCAN+rVV10": [-6.7, -1.5, 1.9], "rev-vdW-DF2": [-2.4, 1.9, 4.8], "optB88-vdW": [-1.2, 2.9, 5.7], "spread": [5.5, 4.4, 3.8]}}}, "fastest_reaction_by_r²SCAN+rVV10_at_250_C": {"equation": "aniline → NHPh* + H*, by N–H scission", "doubts": ["Some of these results are doubtful; see the notes after them."], "sort": "scission of its N–H bond", "lengths_at_its_top_Å": {"N–H, parting": 1.65}, "bader_charge_of_the_gas's_atoms_at_its_end_e": -1.6, "reaction_energy_eV": {"r²SCAN+rVV10": -2.4, "rev-vdW-DF2": -2.02, "optB88-vdW": -2.03, "spread": "0.38 eV (16%)"}, "vibrations": "calculated", "log10_prefactor_per_second_at_250_C": 12.9, "notes_on_the_results": {"doubts": ["By r²SCAN+rVV10 at 250 °C its H could return within a second, so its rate holds only if that H is carried off.", "Its reaction energy is that of a lower form of the product, to which no way was calculated."]}}, "other_reactions": [{"equation": "aniline → C₆H₆N* + H*, by C–H scission", "r²SCAN+rVV10": {"reaction_energy_eV": -2.17}}]}, "SiO₂": {"cell": "1.45 nm², 101 atoms before the gas, 1×1 k-points and 540 eV", "whole_molecule": {"held_by": "1 hydrogen bond between its N and the face's H", "shortest_distances_Å": {"its N to the face's H": 1.73}, "bader_charge_of_the_bound_molecule_e": 0.11, "binding_energy_eV": {"r²SCAN+rVV10": -1.13, "rev-vdW-DF2": -1.03, "optB88-vdW": -1.3, "HSE06-D3(BJ)": -1.16, "ωB97M-V": -1.17, "spread": "0.27 eV (24%)"}, "vibrations": "calculated", "desorption": {"log10_prefactor_per_second_at_250_C": 17.4, "log10_rate_constant_per_second": {"r²SCAN+rVV10": [5.1, 7.5, 9.0], "rev-vdW-DF2": [6.3, 8.5, 9.9], "optB88-vdW": [3.1, 5.8, 7.7], "HSE06-D3(BJ)": [4.7, 7.2, 8.8], "ωB97M-V": [4.7, 7.1, 8.7], "spread": [3.2, 2.7, 2.2]}}}, "fastest_reaction_by_r²SCAN+rVV10_at_250_C": {"equation": "OH* + aniline → NHPh* + H₂O", "doubts": ["Some of these results are doubtful; see the notes after them."], "sort": "condensation of its N–H with the face's O–H group", "lengths_at_its_top_Å": {"N–H, parting": 1.34, "O–H, parting": 1.34, "Si–N, forming": 1.85, "H–O, forming": 1.18}, "desorption_barrier_of_the_by_product_eV": {"r²SCAN+rVV10": 0.5, "rev-vdW-DF2": 0.38, "optB88-vdW": 0.46, "HSE06-D3(BJ)": 0.39, "ωB97M-V": 0.47, "spread": "0.12 eV (24%)"}, "vibrations": "calculated", "log10_prefactor_per_second_at_250_C": 11.8, "notes_on_the_results": {"doubts": ["An approximate top stands in for its transition state, so its rate is rough.", "Its top is a saddle that a separate search of ours found, and wasn't converged again here."]}}, "other_reactions": [{"equation": "aniline → NHPh* + H*, by N–H scission, opening one of the face's Si–O bonds", "r²SCAN+rVV10": {"reaction_energy_eV": -0.46}, "notes_on_the_results": {"doubts": ["At 250 °C its product mostly falls back."]}}]}}, "inhibitor_layers": {"NiSi(010)": {"form": "a layer of C₆H₆N and H from aniline, held by N–Si, C–Si and C–Ni bonds (aniline → C₆H₆N* + H*)", "molecules_in_the_cell": 4, "molecules_per_nm2": 3.5, "height_Å": 5.2, "bonds_to_the_face": {"N–Si": {"for_each_molecule": 1.0, "mean_Å": 1.76}, "C–Ni": {"for_each_molecule": 0.5, "mean_Å": 2.2}, "C–Si": {"for_each_molecule": 0.5, "mean_Å": 1.94}}, "share_of_the_face_hidden_from_above": 0.96, "widest_opening_from_above_Å": 1.0, "widest_opening_with_one_missing_Å": 3.0, "energy_of_adding_the_first_eV": {"r²SCAN+rVV10": -2.6, "rev-vdW-DF2": -2.04, "optB88-vdW": -1.99, "spread": "0.61 eV (23%)"}}, "SiO₂": {"form": "a layer of C₆H₆N from aniline, held by N–Si bonds, in place of some of the face's OH (aniline + OH* → C₆H₆N* + H₂O)", "molecules_in_the_cell": 5, "molecules_per_nm2": 3.4, "height_Å": 3.9, "bonds_to_the_face": {"N–Si": {"mean_Å": 1.7}}, "hydrogen_bonds": {"the face's O–H to its N": {"for_each_molecule": 0.2, "mean_Å": 1.78}, "its N–H to the face's O": {"for_each_molecule": 0.2, "mean_Å": 2.17}}, "share_of_the_face_hidden_from_above": 0.81, "widest_opening_from_above_Å": 3.2, "widest_opening_with_one_missing_Å": 4.3, "energy_of_adding_the_first_eV": {"r²SCAN+rVV10": 0.11, "rev-vdW-DF2": 0.12, "optB88-vdW": -0.07, "HSE06-D3(BJ)": -0.05, "ωB97M-V": 0.0, "spread": "0.19 eV (173%)"}, "notes_on_the_results": {"doubts": ["By r²SCAN+rVV10 this form wouldn't be taken up in 100 s at 100 Pa and then stay for a second, between 100 and 300 °C, so the layer may not form.", "At 200 °C, with the inhibitor at 100 Pa and what it gives off at 0.1 Pa, this layer's free energy is about 0.4 eV a cell above that of a layer of 1 molecule, by r²SCAN+rVV10 and a lone molecule's thermal terms. So it would fill only with more of the inhibitor, or less of that gas."]}}}, "precursor_on_a_full_layer": {"NiSi(010)": {"cell": "1.13 nm², with 136 atoms in the slab and its layer, 2×2 k-points and a cutoff of 510 eV", "whole_molecule": {"held_by": "bonding of its Hf to an inhibitor's C and hydrogen bonding of its Cl to an inhibitor's H", "shortest_distances_Å": {"its Cl to an inhibitor's H": 2.46, "its Hf to an inhibitor's C": 2.8}, "height_of_its_Hf_above_the_undisturbed_layer's_highest_heavy_atom_Å": 0.7, "bader_charge_of_the_bound_molecule_e": -0.09, "binding_energy_eV": {"r²SCAN+rVV10": -0.71, "rev-vdW-DF2": -0.56, "optB88-vdW": -0.77, "spread": "0.21 eV (30%)"}, "vibrations": "estimated", "desorption": {"log10_prefactor_per_second_at_250_C": 18.0, "log10_rate_constant_per_second": {"r²SCAN+rVV10": [10.4, 11.8, 12.8], "rev-vdW-DF2": [12.1, "at once", "at once"], "optB88-vdW": [9.6, 11.2, 12.3], "spread": [2.5, null, null]}}}, "other_reactions": [{"equation": "HfCl₄ → HfCl₃* + Cl*", "r²SCAN+rVV10": {"reaction_energy_eV": 0.44}, "notes_on_the_results": {"doubts": ["At 250 °C its product mostly falls back."]}}]}, "SiO₂": "It wasn't calculated, since this layer isn't shown to stay at any of these temperatures, by any of the methods."}, "precursor_on_a_layer_with_one_molecule_missing": {"NiSi(010)": {"cell": "1.13 nm², with 122 atoms in the slab and its layer, 2×2 k-points and a cutoff of 510 eV", "doubts": ["Some of these results are doubtful; see the notes after them."], "whole_molecule": {"held_by": "bonding of its Hf to an inhibitor's N, bonding of its Cl to the face's Ni, bonding of its Hf to an inhibitor's C and hydrogen bonding of its Cl to an inhibitor's H", "shortest_distances_Å": {"its Cl to the face's Ni": 2.4, "its Hf to an inhibitor's N": 2.34}, "height_of_its_Hf_above_the_undisturbed_layer's_highest_heavy_atom_Å": -1.6, "bader_charge_of_the_bound_molecule_e": -0.16, "binding_energy_eV": {"r²SCAN+rVV10": -0.97, "rev-vdW-DF2": -0.75, "optB88-vdW": -0.9, "spread": "0.22 eV (23%)"}, "vibrations": "estimated", "desorption": {"log10_prefactor_per_second_at_250_C": 18.0, "log10_rate_constant_per_second": {"r²SCAN+rVV10": [7.2, 9.3, 10.6], "rev-vdW-DF2": [9.8, 11.4, 12.4], "optB88-vdW": [8.1, 10.0, 11.3], "spread": [2.6, 2.1, 1.8]}}}, "other_reactions": [{"equation": "HfCl₄ → HfCl₃* + Cl*", "notes_on_the_results": {"doubts": ["At 250 °C its product mostly falls back."]}}], "notes_on_the_results": {"doubts": ["Other bonds changed too, or an inhibitor was pushed up, and the energies include that."]}}, "SiO₂": "It wasn't calculated, since this layer isn't shown to stay at any of these temperatures, by any of the methods."}, "comparison": {"about": "These are calculated steps on ideal slabs, and no forecast of whether or where a film grows, even where the methods agree. A rule that we built on such steps called 22 of 50 published cases of selective deposition rightly (44%), where always saying “no selectivity” gets 25. What follows comes from the same states as the rates above. The precursor's uptake is how often an empty site gains it for at least a second. Where the bound molecule stays that long, every collision is assumed to count, less any that a calculated saddle before that state turns back. Otherwise it's the collisions times the chance of its likeliest reaction that leaves its central atom there. It has a range where a product can fall back or carry that atom off, or where the whole molecule, if it ignored its neighbours, would fill most sites but leaves within a second, as the further step that uses that state up takes a second or no time. Where r²SCAN+rVV10 has a by-product leave within that second, its calculated exit is the further step, and gives no range. By our own criterion the inhibitor stays where a lone molecule takes the layer's form within 100 s at 100 Pa, and then can't return to the gas within a second. A form that loses an H to a metal, or an acidic one to a bare metallic nitride's N or a metal's adsorbed O (whose hop to the metal is assumed), stays instead unless it's over 0.2 eV uphill in free energy, with that H adsorbed or gone as H₂ at 0.1 Pa, and always where we lack the H's energy. The layer is then taken to be complete, unless heat removes one of its molecules, or takes one over the top of a scission on a metal (other than a β hydrogen's), within a second, which may only thin it, and the precursor then has no rate. Nor has it where a form that wouldn't last crosses such a top, or loses one of two fragments other than H, sooner than it returns to the gas. Otherwise, where no form stays the surface is taken to be clean, though a few molecules may still break there, and where only another form does, whose layer wasn't calculated, the precursor has no rate. A layer is full by our own cut-off on what a further molecule gains, and a missing molecule's site is as it was before the inhibitor came. Further bonds, cross-links and reactions of a molecule's leftover ligands are left out, and only a few sorts of loss were searched. A form that has given off a by-product is assumed not to return, though on a hydroxylated oxide it might, by taking a neighbouring OH's proton.", "the_inhibitor's_fate": {"NiSi(010)": {"note": "These leave out its decomposition, which has no calculated rate.", "r²SCAN+rVV10": ["stays unless it decomposes", "stays unless it decomposes", "stays but may not fill its layer"], "rev-vdW-DF2": ["stays unless it decomposes", "stays unless it decomposes", "stays but may not fill its layer"], "optB88-vdW": ["stays unless it decomposes", "stays unless it decomposes", "stays but may not fill its layer"]}, "SiO₂": {"r²SCAN+rVV10": ["reacts too slowly to stay", "reacts too slowly to stay", "reacts too slowly to stay"], "rev-vdW-DF2": ["reacts too slowly to stay", "reacts too slowly to stay", "reacts too slowly to stay"], "optB88-vdW": ["reacts too slowly to stay", "reacts too slowly to stay", "reacts too slowly to stay"], "HSE06-D3(BJ)": ["reacts too slowly to stay", "reacts too slowly to stay", "reacts too slowly to stay"], "ωB97M-V": ["reacts too slowly to stay", "reacts too slowly to stay", "reacts too slowly to stay"]}}, "log10_of_the_precursor's_uptake_on_NiSi(010)_over_that_on_SiO₂": {"without the inhibitor": {"r²SCAN+rVV10": [0.0, 0.0, "-3.8 to 0.0"], "rev-vdW-DF2": [0.1, "-5.1 to 0.4", "-6.3 to 1.0"], "optB88-vdW": ["-3.2 to 0.0", "-5.9 to 0.0", "-7.6 to 0.1"], "spread": [3.3, 5.9, 3.8]}}, "at_250_C": {"the inhibitor": "By r²SCAN+rVV10, on NiSi(010) the inhibitor stays unless it decomposes, and on SiO₂ it reacts too slowly to stay. On NiSi(010) no rate is given for the layer's loss by heat or H₂O. On SiO₂ the inhibitor would react in about 10^4.9 s, so a longer dose or a slightly lower barrier would leave some of it. On SiO₂ the inhibitor's own barrier is rough, as its top is no saddle.", "without the inhibitor": "By r²SCAN+rVV10, on NiSi(010) the precursor binds by 2.2 eV and stays, and is assumed to be taken up at every collision, which is an upper limit, as any barrier on its way in is left out. On NiSi(010) the face has to rearrange to reach its bound state. On SiO₂ the precursor is taken up by reacting (O–H* + HfCl₄ → O–HfCl₃* + HCl), at about 10^4 s⁻¹. Its calculated uptake is within tenfold on the two by r²SCAN+rVV10, but left undecided between the two by rev-vdW-DF2 and optB88-vdW. It's over 1 s⁻¹ on both by r²SCAN+rVV10."}}, "run_times": {"about": "Measured hours of all the calculations that this pair draws on, most of which other records share. A card is a GPU.", "programs": ["dft", "dft", "PET-MAD-S 1.6.0", "simple-dftd3 1.7"], "r²SCAN+rVV10": {"core_hours": 493.44}, "rev-vdW-DF2": {"core_hours": 68.29}, "optB88-vdW": {"core_hours": 63.2}, "HSE06-D3(BJ)": {"core_hours": 2.75, "card_hours": 0.1}, "ωB97M-V": {"core_hours": 6.97, "card_hours": 0.2}, "searches, and other runs": {"core_hours": 247.93, "card_hours": 0.2}}}